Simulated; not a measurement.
{"formula": "CaYbInSe4", "space_group": "Pnma", "property": "effective masses", "method": {"name": "r²SCAN+rVV10 without spin–orbit coupling or phonons, as the bare bands' conductivity masses, averaged over each edge's carriers at 300 K", "program": "The DFT code and BoltzTraP2 26.3.1"}, "notes": ["A carrier's mass is the harmonic mean over directions.", "The distance to the next band is the least at one k-point, among the states within 0.1 eV of the edge.", "The moments are held in their order, which a real crystal may have lost at 300 K. Another order, even of nearly the same energy, can halve or double a heavy mass.", "The remaining notes are on the crystal's structure and ground state.", "r²SCAN binds trivalent Yb too weakly, by about 0.6 eV for each Yb atom beyond its usual error, and divalent YbCl₂ by 0.4, in our tests against measurement. It also puts Yb's filled 4f levels too high, which narrows the gap of a compound of divalent Yb or closes it.", "The ground state's band edges weren't searched for again with spin–orbit coupling, so its gap with that may be too wide. The ground state's two gaps alone don't show whether spin–orbit coupling has inverted the bands.", "Beside the open 4f shell of trivalent Ce, Eu or Yb, the gap in r²SCAN+rVV10 usually opens at the 4f levels, and was 4 to 8 times too narrow in our tests on five oxides.", "r²SCAN+rVV10 can choose the wrong magnetic order, or give one to a crystal that really has none."], "caution": "Some of these results are doubtful; see the notes after them.", "values": {"electron_mass_mₑ": 9.8, "electron_masses_by_direction_mₑ": {"along a": 6.7, "along b": 10, "along c": 17}, "electron_density_of_states_mass_mₑ": 8.2, "effective_density_of_conduction_states_at_300_K_per_cm3": 5.9e+20, "distance_to_the_next_conduction_band_of_its_spin_eV": 0.0, "hole_mass_mₑ": 2.8, "hole_masses_by_direction_mₑ": {"along b": 2.6, "along c": 2.6, "along a": 3.4}, "hole_density_of_states_mass_mₑ": 4.2, "effective_density_of_valence_states_at_300_K_per_cm3": 2.2e+20, "distance_to_the_next_valence_band_of_its_spin_eV": 0.0}, "structure": {"cell": {"a": 14.218, "b": 8.276, "c": 6.855}, "sites": [["Ca", "4c", 0.2325, 0.25, 0.4937], ["Yb", "4a", 0, 0, 0], ["In", "4c", 0.4091, 0.25, 0.9091], ["Se", "4c", 0.0742, 0.25, 0.7621], ["Se", "4c", 0.413, 0.25, 0.2805], ["Se", "8d", 0.1656, 0.5056, 0.232]], "relaxed_in": "r²SCAN+rVV10", "starting_structure": "a calculated one from the Materials Project"}, "ground_state": {"method": "r²SCAN+rVV10", "program": "dft", "energy_above_hull_meV_per_atom": 43, "magnetic_order": "antiferromagnetic"}, "notes_on_the_results": {"notes": ["Spin–orbit coupling, which is left out, takes much of r²SCAN+rVV10's gap, so the real masses may be far from these, and even several times lighter.", "The magnetic cell is twice as large as the crystal's primitive cell. That folds the bands, so the next band can be the same one, brought from another wavevector.", "A check of the slopes at some points suggests that the interpolation makes the holes about 11% too heavy."], "on_the_method": {"known_error": "We have no test on magnets or on bands as narrow as its electrons', whose masses depend strongly on the functional, and whose real carriers often hop as small polarons."}}, "run_times": {"this_property": ["r²SCAN+rVV10 single point with band energies, 13 runs (56 atoms, 60 k-points, spin-polarised): from 3.5 min (bands at 1 k-point) to 19 min (bands at 108 k-points) on 16 vCPUs (AMD EPYC), summing to 3.0 h.", "BoltzTraP2, band interpolation and Boltzmann transport (56 atoms, 36 bands, 454 irreducible k-points): 10 s on 4 vCPUs (AMD EPYC).", "Together these used 48 vCPU-hours."]}}